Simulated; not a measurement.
{"material": "amorphous SiO₂/largely crystalline HfO₂ with an oxide layer of 75% P and 25% Ta", "family": "dipole layers between amorphous silica and largely crystalline hafnia", "design": {"dopant": "Ta", "codopant": "P", "share": 75}, "added_cations_1e14_per_cm2": {"P": 5.44, "Ta": 1.81}, "method": "Learned potentials made this structure. NEP89 quenched the two films, and PET-MAD relaxed them, and then, with every mass set to 25 u, melted the middle of the stack at 5000 K, held it at 3200 K for 4.5 ps, cooled it to 1400 K in 9 ps and then to 100 K, and relaxed it. r²SCAN at 500 eV (PAW, Γ point, dipole correction) then relaxed it for up to 12 steps, towards 0.12 eV/Å. Atoms tagged 0 stayed where the potentials put them, and those tagged 2 moved as one body. The undoped stacks' and crystalline oxides' values were calculated beforehand in the DFT code, with the same PAW files. A threshold shift is the vacuum step of a blank, which is the same stack with a layer of HfO₂, less this stack's. In trials with P alone, no chain of bonds joined the silica to the hafnia in 3 of 16 cells. The shift of such a cell is that of two separate faces with the oxide between them, and not of a bonded gate stack.", "check_against_measurements": "This method missed its check: for six elements, differences between mean shifts were 0.32 V off, where 0.25 was allowed and predicting no change gives 0.44. That supports a large change's direction, and not its size. The other quantities are unchecked.", "limits": "There is no silicon channel, gate metal or fixed charge, and the layer was put at the interface by hand. The potentials have no explicit long-range electrostatics. PET-MAD's energies favour large dipoles more than r²SCAN's do, so it probably exaggerates differences between layers. The slab's free faces can set its gap. The melt's height is fixed by an assumed volume for each oxide, which the added thickness mostly repeats.", "note": "This is one small glass. Its step scatters from glass to glass by 0.6 to 1.2 V, depending on the layer, so only the mean of many is a prediction. A state's shares are as the DFT code divides it among the atoms, and another division would give other shares.", "zero_of_the_shifts": "The blank only adds HfO₂ to HfO₂, which should shift nothing, yet its vacuum step lies 0.26 ± 0.05 V from that of the stack with no layer, for an unknown cause. So the zero of these shifts is unsure by about that much, and those from the blank were mostly more negative than the measured ones.", "r2SCAN": {"vacuum_step_hafnia_less_silica_eV": 1.442, "slab_gap_eV": 3.886, "highest_filled_state_shares": {"Si": 0.0, "O": 0.95, "Hf": 0.04, "P": 0.0, "Ta": 0.0}, "lowest_empty_state_shares": {"Si": 0.29, "O": 0.7, "Hf": 0.01, "P": 0.01, "Ta": 0.0}, "threshold_shift_V": -1.838, "largest_force_left_eV_per_angstrom": 0.113, "dopants": {"P": {"effective_coordination_number": 3.91, "oxygen_bond_angstrom": 1.535, "share_of_its_oxygens_on_Si": 0.22, "share_of_its_oxygens_on_Hf": 0.57}, "Ta": {"effective_coordination_number": 5.46, "oxygen_bond_angstrom": 1.962, "share_of_its_oxygens_on_Si": 0.0, "share_of_its_oxygens_on_Hf": 0.67}}, "Si_O_Si_bridges": 45, "oxygens_on_one_Si": 6, "O_O_bonds": 0}, "structure_from_the_learned_potentials": {"cell_angstrom": [10.5, 10.5, 31.0], "elements": "Si O O Si Si Si Si O O Si Si O Si O O O O O O Si O O Si O O O O Si O Si O Si O O O O O O Si O O O Si O Si O Si Si O Si O Si Si O O Si O O O O O O O Si O Si O O O O O O O O O O Hf O O O O O O Hf Hf O Hf Hf Hf Hf O Hf O O Hf Hf Hf O O O O O O Hf Hf O O O O O O O Hf O O Hf O O O O O Hf O Hf O O O O O O O Hf O Hf O Hf Hf O O O Hf O Hf Hf O O O P O O O P P P Ta O O O Ta O O O O O O O P O O P O O", "tags": "1110011111001010100011011001101010001010101110000111001010011011011101011112112112111111121112112111212211211121221112212111221212211211211122111111111111111111111111111111", "positions_angstrom": [[3.508, 2.556, 14.969], [3.939, 3.933, 10.86], [3.896, 7.702, 11.283], [3.596, 3.694, 6.544], [5.059, 10.08, 8.364], [8.759, 4.905, 11.53], [2.778, 6.692, 11.802], [8.667, 0.483, 11.924], [2.068, 1.786, 14.873], [1.287, 9.099, 12.275], [6.963, 6.134, 8.131], [6.933, 4.547, 8.422], [9.344, 9.888, 10.862], [4.485, 0.013, 5.153], [6.444, 6.277, 13.96], [4.47, 0.942, 7.667], [1.413, 10.011, 13.61], [0.477, 1.61, 7.81], [4.698, 9.013, 7.216], [1.615, 8.083, 7.002], [3.516, 5.654, 12.771], [10.295, 5.899, 9.239], [4.222, 6.594, 6.496], [2.099, 1.602, 12.259], [8.032, 3.795, 10.609], [10.227, 4.294, 7.153], [6.672, 10.283, 8.53], [4.795, 9.024, 11.24], [5.875, 4.337, 12.552], [5.058, 1.201, 6.15], [10.358, 4.61, 11.372], [3.952, 9.093, 5.752], [10.057, 0.159, 9.663], [4.401, 7.62, 5.216], [2.312, 8.982, 5.793], [0.42, 6.954, 6.93], [9.427, 3.964, 16.134], [8.428, 6.353, 7.428], [4.224, 2.976, 9.557], [5.656, 6.439, 7.239], [1.051, 6.73, 19.123], [4.059, 3.789, 8.091], [3.013, 0.667, 11.272], [3.385, 1.608, 9.992], [7.21, 3.259, 9.322], [4.502, 2.638, 5.7], [7.608, 0.792, 7.631], [0.862, 3.185, 7.628], [8.03, 2.126, 8.502], [7.392, 7.665, 10.713], [2.047, 9.858, 11.032], [0.825, 4.972, 10.084], [9.959, 5.845, 7.669], [2.048, 3.235, 6.527], [8.337, 8.851, 10.198], [10.395, 0.1, 8.064], [6.674, 7.03, 9.432], [1.39, 3.783, 9.054], [3.802, 5.15, 5.895], [4.534, 9.53, 9.731], [4.301, 10.399, 12.014], [8.996, 0.065, 7.202], [3.714, 3.281, 13.545], [4.23, 4.265, 12.413], [0.916, 9.347, 7.803], [1.328, 1.128, 13.614], [5.793, 2.583, 9.708], [6.281, 8.471, 11.61], [6.688, 1.162, 6.315], [2.034, 5.892, 10.608], [2.917, 7.122, 7.411], [8.256, 6.446, 11.354], [7.683, 8.546, 19.854], [1.416, 3.499, 21.175], [8.973, 2.463, 21.366], [6.787, 0.218, 25.847], [7.396, 4.141, 16.844], [7.323, 5.684, 20.114], [8.716, 5.994, 24.207], [10.13, 5.289, 20.789], [2.663, 0.753, 19.174], [9.981, 3.954, 23.465], [6.48, 3.622, 21.36], [6.168, 0.543, 16.067], [9.748, 8.024, 20.191], [5.36, 4.28, 17.296], [1.674, 4.907, 19.732], [5.574, 5.376, 21.18], [0.137, 2.274, 22.38], [5.314, 5.794, 24.716], [0.911, 8.317, 21.376], [5.616, 2.334, 22.92], [3.232, 5.467, 18.006], [3.627, 9.385, 24.675], [4.612, 8.528, 21.09], [10.358, 5.867, 22.886], [7.653, 7.572, 23.5], [5.225, 6.92, 19.697], [2.319, 8.154, 17.022], [9.328, 9.865, 21.18], [6.699, 4.795, 25.69], [9.102, 7.397, 22.062], [0.419, 7.495, 23.971], [5.547, 9.836, 24.656], [1.827, 9.887, 20.31], [6.467, 8.496, 22.03], [7.46, 2.66, 23.757], [6.288, 6.01, 22.922], [3.3, 8.582, 19.504], [3.849, 7.36, 22.485], [2.038, 2.457, 23.591], [8.908, 4.951, 18.213], [2.791, 0.529, 23.419], [6.112, 7.864, 24.827], [5.219, 0.797, 17.733], [7.216, 7.069, 18.62], [4.137, 2.229, 21.559], [6.432, 0.25, 23.039], [4.672, 4.081, 23.693], [9.15, 9.825, 14.066], [3.56, 6.525, 25.218], [2.866, 3.967, 22.581], [9.37, 2.43, 18.783], [7.327, 10.127, 21.035], [8.595, 9.251, 24.118], [9.939, 0.786, 23.562], [5.846, 8.18, 17.504], [8.951, 2.381, 25.796], [0.186, 6.058, 16.632], [1.887, 5.62, 23.184], [4.507, 1.271, 24.243], [8.528, 3.985, 20.238], [8.056, 10.016, 16.356], [8.229, 0.91, 24.677], [3.376, 9.943, 21.815], [10.279, 9.284, 22.939], [8.353, 4.037, 24.892], [1.212, 0.689, 21.704], [5.435, 10.378, 20.372], [3.534, 4.994, 20.856], [2.51, 7.653, 23.974], [1.505, 9.584, 23.723], [4.387, 1.396, 19.463], [3.958, 7.451, 17.931], [9.17, 7.496, 18.254], [7.081, 6.128, 16.745], [10.209, 1.529, 13.596], [8.001, 1.893, 18.453], [7.638, 1.928, 16.918], [4.405, 6.83, 15.916], [1.744, 7.603, 12.634], [8.845, 0.746, 13.467], [10.143, 4.751, 17.229], [8.86, 9.105, 15.48], [0.571, 7.83, 17.522], [0.43, 9.249, 18.889], [7.666, 1.348, 14.11], [7.08, 3.14, 18.844], [6.063, 7.498, 15.568], [10.276, 8.968, 11.777], [7.624, 0.647, 19.183], [3.56, 3.207, 18.679], [4.782, 1.648, 15.19], [8.147, 7.837, 15.124], [3.239, 3.663, 16.182], [6.755, 3.973, 14.909], [3.886, 4.132, 17.521], [10.269, 8.86, 16.022], [5.736, 9.283, 15.112], [6.836, 4.836, 13.677], [0.769, 4.116, 18.062], [8.264, 4.635, 13.084]]}, "structure_after_r2SCAN": {"cell_angstrom": [10.5, 10.5, 31.0], "elements": "Si O O Si Si Si Si O O Si Si O Si O O O O O O Si O O Si O O O O Si O Si O Si O O O O O O Si O O O Si O Si O Si Si O Si O Si Si O O Si O O O O O O O Si O Si O O O O O O O O O O Hf O O O O O O Hf Hf O Hf Hf Hf Hf O Hf O O Hf Hf Hf O O O O O O Hf Hf O O O O O O O Hf O O Hf O O O O O Hf O Hf O O O O O O O Hf O Hf O Hf Hf O O O Hf O Hf Hf O O O P O O O P P P Ta O O O Ta O O O O O O O P O O P O O", "tags": "1110011111001010100011011001101010001010101110000111001010011011011101011112112112111111121112112111212211211121221112212111221212211211211122111111111111111111111111111111", "positions_angstrom": [[3.677, 2.364, 14.976], [4.0, 3.872, 10.886], [3.991, 7.64, 11.269], [3.596, 3.694, 6.544], [5.059, 10.08, 8.364], [8.811, 4.867, 11.525], [2.89, 6.612, 11.801], [8.788, 0.34, 11.982], [2.224, 1.615, 14.879], [1.38, 9.0, 12.24], [6.963, 6.134, 8.131], [6.933, 4.547, 8.422], [9.425, 9.798, 10.859], [4.485, 0.013, 5.153], [6.572, 6.085, 13.991], [4.47, 0.942, 7.667], [1.521, 9.901, 13.572], [0.477, 1.61, 7.81], [4.698, 9.013, 7.216], [1.615, 8.083, 7.002], [3.636, 5.573, 12.764], [10.341, 5.914, 9.229], [4.222, 6.594, 6.496], [2.125, 1.532, 12.254], [8.092, 3.78, 10.57], [10.227, 4.294, 7.153], [6.672, 10.283, 8.53], [4.85, 8.992, 11.238], [5.973, 4.173, 12.578], [5.058, 1.201, 6.15], [10.412, 4.611, 11.357], [3.952, 9.093, 5.752], [10.072, 0.137, 9.662], [4.401, 7.62, 5.216], [2.312, 8.982, 5.793], [0.42, 6.954, 6.93], [9.697, 3.702, 16.123], [8.428, 6.353, 7.428], [4.242, 2.95, 9.561], [5.656, 6.439, 7.239], [1.344, 6.44, 19.113], [4.059, 3.789, 8.091], [3.049, 0.619, 11.264], [3.414, 1.571, 9.982], [7.221, 3.26, 9.319], [4.502, 2.638, 5.7], [7.608, 0.792, 7.631], [0.862, 3.185, 7.628], [8.03, 2.126, 8.502], [7.432, 7.63, 10.721], [2.116, 9.793, 10.996], [0.87, 4.983, 10.08], [9.959, 5.845, 7.669], [2.048, 3.235, 6.527], [8.398, 8.789, 10.18], [10.395, 0.1, 8.064], [6.69, 7.014, 9.44], [1.39, 3.783, 9.054], [3.802, 5.15, 5.895], [4.568, 9.489, 9.724], [4.349, 10.367, 12.001], [8.996, 0.065, 7.202], [3.806, 3.166, 13.57], [4.325, 4.158, 12.45], [0.916, 9.347, 7.803], [1.427, 1.013, 13.639], [5.814, 2.562, 9.684], [6.343, 8.464, 11.609], [6.688, 1.162, 6.315], [2.121, 5.848, 10.589], [2.917, 7.122, 7.411], [8.275, 6.397, 11.358], [7.951, 8.281, 19.873], [1.698, 3.21, 21.194], [9.264, 2.17, 21.356], [7.064, -0.07, 25.864], [7.658, 3.893, 16.851], [7.61, 5.405, 20.134], [8.994, 5.706, 24.224], [10.417, 4.994, 20.789], [2.979, 0.462, 19.191], [10.258, 3.666, 23.483], [6.762, 3.332, 21.362], [6.37, 0.355, 16.029], [10.015, 7.75, 20.218], [5.613, 3.976, 17.284], [1.95, 4.61, 19.752], [5.862, 5.088, 21.199], [0.413, 1.988, 22.411], [5.592, 5.506, 24.734], [1.189, 8.039, 21.385], [5.89, 2.054, 22.957], [3.512, 5.197, 18.032], [3.905, 9.097, 24.692], [4.888, 8.243, 21.12], [10.636, 5.582, 22.918], [7.931, 7.284, 23.518], [5.498, 6.632, 19.713], [2.569, 7.903, 17.037], [9.596, 9.583, 21.208], [6.976, 4.507, 25.708], [9.386, 7.104, 22.08], [0.696, 7.207, 23.988], [5.824, 9.548, 24.674], [2.1, 9.618, 20.326], [6.745, 8.217, 22.042], [7.738, 2.372, 23.774], [6.581, 5.712, 22.935], [3.561, 8.297, 19.539], [4.148, 7.063, 22.51], [2.316, 2.169, 23.609], [9.176, 4.67, 18.21], [3.068, 0.241, 23.436], [6.39, 7.576, 24.844], [5.477, 0.605, 17.706], [7.47, 6.807, 18.67], [4.422, 1.94, 21.576], [6.71, -0.038, 23.057], [4.95, 3.793, 23.711], [9.346, 9.62, 14.085], [3.838, 6.237, 25.236], [3.143, 3.686, 22.605], [9.622, 2.145, 18.755], [7.602, 9.862, 21.054], [8.873, 8.963, 24.135], [10.217, 0.498, 23.579], [6.087, 7.928, 17.552], [9.229, 2.093, 25.813], [0.454, 5.789, 16.636], [2.165, 5.332, 23.201], [4.785, 0.983, 24.26], [8.809, 3.695, 20.244], [8.247, 9.749, 16.367], [8.506, 0.622, 24.694], [3.651, 9.65, 21.828], [10.556, 9.001, 22.969], [8.63, 3.749, 24.909], [1.495, 0.414, 21.719], [5.71, 10.089, 20.368], [3.814, 4.711, 20.873], [2.788, 7.365, 23.992], [1.783, 9.296, 23.74], [4.682, 1.133, 19.498], [4.19, 7.184, 17.978], [9.436, 7.199, 18.294], [7.327, 5.873, 16.772], [10.303, 1.382, 13.671], [8.246, 1.625, 18.435], [7.885, 1.67, 16.9], [4.639, 6.571, 15.949], [1.85, 7.517, 12.623], [8.982, 0.537, 13.536], [10.413, 4.477, 17.229], [9.068, 8.847, 15.498], [0.828, 7.55, 17.542], [0.7, 8.963, 18.902], [7.777, 1.096, 14.174], [7.342, 2.88, 18.84], [6.276, 7.295, 15.649], [10.387, 8.836, 11.694], [7.862, 0.395, 19.185], [3.805, 2.936, 18.697], [4.949, 1.442, 15.133], [8.347, 7.598, 15.083], [3.45, 3.431, 16.214], [6.957, 3.754, 14.905], [4.143, 3.859, 17.542], [10.47, 8.583, 16.029], [5.905, 9.064, 15.155], [6.955, 4.654, 13.703], [1.037, 3.842, 18.06], [8.37, 4.51, 13.058]]}, "run_times": ["melt and quench of 2 cells with the learned potential PET-MAD, 64 runs (172 atoms): 2,113 to 5,304 s each on 4 vCPUs (AMD EPYC, Intel Xeon).", "r²SCAN relaxation, 128 runs (172 atoms): 117 to 1,075 s each on 16 vCPUs (AMD EPYC, Intel Xeon).", "HSE06 single point, 4 runs (172 atoms): 440 to 732 s each on 16 vCPUs (AMD EPYC, Intel Xeon)."]}